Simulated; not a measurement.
{"material": "amorphous Hf₀.₈La₀.₂O₁.₉ on Si", "family": "amorphous insulators on silicon, germanium and other cubic channels", "design": {"channel": "Si", "host": "Hf", "guest": "La", "share": 0.2, "nitrogen": 0}, "what": "one periodic stack of amorphous Hf₀.₈La₀.₂O₁.₉ and Si(001), with two interfaces", "formula": "Hf32La8O92Si88", "method": "A stack is periodic, with two abrupt interfaces on Si(001), and has no native oxide, interlayer, hydrogen or fixed charge. The insulator has just enough extra anions to take the electrons of the faces' cut bonds. The insulator was melted and quenched between the faces by the learned potential PET-MAD, with every mass set to 25 u, under restraints that keep the channel whole, its back bonds free of anions, the anions apart and the film unpolarised. Then r²SCAN relaxed it for up to about eight steps at one k-point, with the channel's inner planes held, and lined up the two sides by the potentials at their atoms. The insulator's edges are medians over 6 cells of the glass alone, which PET-MAD quenched and r²SCAN relaxed. They are from PBE0 with 1/ε∞ of exact exchange, in one snapshot of PET-MAD's zero-point and 300 K vibrations. The channel's edges are HSE06's at r²SCAN's lattice, with the valence edge raised as spin–orbit coupling raises r²SCAN's. The code is our DFT code, but for the channel's lattice and spin–orbit shift and the glass's ε∞, which are VASP's.", "check_against_measurements": {"summary": "This method failed its check, against internal photoemission from one group on 12 channels and photoemission from seven groups on silicon. Between channels, a change in the insulator's conduction edge over the channel's valence edge was 0.68 eV off (root mean square), where 0.5 was allowed and predicting no change gives 0.70. A change of insulator was 0.69 eV off for electrons, against 0.64, and 0.87 for holes, against 0.92. Without silica, both were about twice as far off as predicting no change. Against internal photoemission, the conduction edges of insulators other than silica lay 0.5 eV too low on silicon, on average, and 0.5 eV too high on germanium. Barriers for holes were 0.7 eV too high on average, and Al₂O₃'s and HfO₂'s on silicon 0.9 to 2.3 eV too high. Nine of the alloy channels weren't compared, SiGe among them. The channel's gap, which the barrier for electrons subtracts, is unchecked, as are the density, the permittivity and the bonds.", "properties": {}}, "caveats": ["The potential feels no long-range field, and it sets where the ions near the interface end up, and so the interface's dipole. Melting eight pairs again in r²SCAN moved their mean barriers by up to 0.7 eV, and the standard errors leave that out.", "A stack has a gap if r²SCAN gives it over 0.3 eV at its one k-point. The others are averaged in, and the mean is unsound if they are the majority.", "By our own rule, a cell is partly crystallised if its cations' strongest Bragg peak is over half a perfect crystal's. Glassy ones have 0.15 to 0.4 of it, and some lie between.", "The hybrid's gaps of these glasses can miss those of real films by about 2 eV either way. Silica's is 9.9 eV against a measured 8.9 (Afanas'ev and Stesmans, 2000)."], "against_photoemission": "This very pair wasn't compared. In the check's HfO₂ on Si, the insulator's conduction edge over the channel's valence edge is 0.65 eV below the median of 3 series of measurements (whose values span 0.1 eV), and the barrier for holes is 1.12 eV above the median of 6 series of measurements (whose values span 0.6 eV). In the check's Hf₀.₉Si₀.₁O₂ on Si, the insulator's conduction edge over the channel's valence edge is 0.25 eV below one group's measured value, and the barrier for holes is 0.63 eV above one group's measured value. This design may miss by another amount.", "this_stack": {"electron_barrier_ev": 1.62, "hole_barrier_ev": 3.489, "r2scan_gap_at_one_k_point_ev": 0.664}, "mean_of_all_stacks": {"electron_barrier_ev": 1.648, "hole_barrier_ev": 3.462, "percent_with_a_gap": 100.0}, "partly_crystallised": false, "strongest_bragg_peak_of_the_cations": 0.258, "mean_atom_of_the_channel_faces": {"bonds_to_insulator_anions": 1.938, "bonds_to_insulator_cations": 0.0, "bonds_along_the_face": 0.0, "share_with_under_four_bonds": 0.062}, "largest_force_left_ev_angstrom": 0.13, "quench_ps": 13.8, "structure_from_learned_potential": {"lattice_angstrom": [[10.88, 0.0, 0.0], [0.0, 10.88, 0.0], [0.0, 0.0, 31.102]], "sites_fractional": [["Si", 0.0313, 0.0183, 0.4427], ["Si", 0.2295, 0.2326, 0.4345], ["Si", 0.0171, 0.5238, 0.4239], ["Si", 0.2225, 0.7219, 0.4405], ["Si", 0.512, 0.0254, 0.4357], ["Si", 0.7288, 0.2304, 0.4397], ["Si", 0.5196, 0.5252, 0.4441], ["Si", 0.7185, 0.7396, 0.4346], ["Si", 0.1215, 0.3683, 0.39], ["Si", 0.3708, 0.1269, 0.3914], ["Si", 0.1282, 0.8749, 0.3962], ["Si", 0.3731, 0.6213, 0.3976], ["Si", 0.6234, 0.379, 0.3981], ["Si", 0.8775, 0.1202, 0.3988], ["Si", 0.6136, 0.878, 0.3916], ["Si", 0.8623, 0.6319, 0.3917], ["Si", 0.9916, 0.2436, 0.3499], ["Si", 0.2495, 0.9965, 0.3496], ["Si", 0.0011, 0.7542, 0.3506], ["Si", 0.2522, 0.5002, 0.3503], ["Si", 0.5005, 0.2551, 0.3509], ["Si", 0.7517, 0.9997, 0.3514], ["Si", 0.4925, 0.7469, 0.3502], ["Si", 0.7457, 0.4963, 0.3502], ["Si", 0.125, 0.125, 0.3061], ["Si", 0.375, 0.375, 0.3061], ["Si", 0.125, 0.625, 0.3061], ["Si", 0.375, 0.875, 0.3061], ["Si", 0.625, 0.125, 0.3061], ["Si", 0.875, 0.375, 0.3061], ["Si", 0.625, 0.625, 0.3061], ["Si", 0.875, 0.875, 0.3061], ["Si", 0.0, 0.0, 0.2624], ["Si", 0.25, 0.25, 0.2624], ["Si", 0.0, 0.5, 0.2624], ["Si", 0.25, 0.75, 0.2624], ["Si", 0.5, 0.0, 0.2624], ["Si", 0.75, 0.25, 0.2624], ["Si", 0.5, 0.5, 0.2624], ["Si", 0.75, 0.75, 0.2624], ["Si", 0.125, 0.375, 0.2186], ["Si", 0.375, 0.125, 0.2186], ["Si", 0.125, 0.875, 0.2186], ["Si", 0.375, 0.625, 0.2186], ["Si", 0.625, 0.375, 0.2186], ["Si", 0.875, 0.125, 0.2186], ["Si", 0.625, 0.875, 0.2186], ["Si", 0.875, 0.625, 0.2186], ["Si", 0.0, 0.25, 0.1749], ["Si", 0.25, 0.0, 0.1749], ["Si", 0.0, 0.75, 0.1749], ["Si", 0.25, 0.5, 0.1749], ["Si", 0.5, 0.25, 0.1749], ["Si", 0.75, 0.0, 0.1749], ["Si", 0.5, 0.75, 0.1749], ["Si", 0.75, 0.5, 0.1749], ["Si", 0.125, 0.125, 0.1312], ["Si", 0.375, 0.375, 0.1312], ["Si", 0.125, 0.625, 0.1312], ["Si", 0.375, 0.875, 0.1312], ["Si", 0.625, 0.125, 0.1312], ["Si", 0.875, 0.375, 0.1312], ["Si", 0.625, 0.625, 0.1312], ["Si", 0.875, 0.875, 0.1312], ["Si", 0.9998, 0.9976, 0.0852], ["Si", 0.2524, 0.2501, 0.0879], ["Si", 0.0011, 0.4969, 0.0866], ["Si", 0.2534, 0.7489, 0.0865], ["Si", 0.502, 0.996, 0.0878], ["Si", 0.7551, 0.2473, 0.0856], ["Si", 0.5002, 0.4962, 0.0881], ["Si", 0.7538, 0.7493, 0.0874], ["Si", 0.1306, 0.3729, 0.0429], ["Si", 0.3826, 0.1279, 0.0457], ["Si", 0.1264, 0.8698, 0.0415], ["Si", 0.3794, 0.6194, 0.0435], ["Si", 0.6258, 0.3746, 0.0443], ["Si", 0.8763, 0.1198, 0.0383], ["Si", 0.6266, 0.8707, 0.0438], ["Si", 0.8753, 0.6224, 0.0433], ["Si", 0.0269, 0.2317, 0.9983], ["Si", 0.2375, 0.0236, 0.0044], ["Si", 0.0251, 0.716, 0.9993], ["Si", 0.2419, 0.5119, 0.9982], ["Si", 0.5258, 0.2311, 0.9996], ["Si", 0.7228, 0.0114, 0.997], ["Si", 0.5231, 0.7247, 0.001], ["Si", 0.7277, 0.5181, 0.0008], ["O", 0.3342, 0.1629, 0.7956], ["O", 0.9325, 0.5099, 0.6307], ["O", 0.3694, 0.5154, 0.6781], ["La", 0.4108, 0.7093, 0.5411], ["O", 0.8387, 0.6292, 0.7039], ["La", 0.2914, 0.2273, 0.9229], ["O", 0.6775, 0.5762, 0.6336], ["O", 0.4323, 0.1229, 0.8708], ["O", 0.7946, 0.083, 0.7518], ["O", 0.9834, 0.7492, 0.9513], ["Hf", 0.3815, 0.4973, 0.7428], ["O", 0.7663, 0.5679, 0.8001], ["O", 0.6354, 0.3465, 0.8302], ["O", 0.3653, 0.3762, 0.8662], ["O", 0.9212, 0.0638, 0.89], ["O", 0.2965, 0.2012, 0.5547], ["O", 0.1308, 0.1307, 0.4522], ["La", 0.0419, 0.9734, 0.828], ["O", 0.5127, 0.2309, 0.5237], ["Hf", 0.7296, 0.8646, 0.5332], ["La", 0.1404, 0.2835, 0.7773], ["O", 0.2464, 0.8808, 0.7826], ["Hf", 0.1924, 0.6882, 0.785], ["Hf", 0.9218, 0.0296, 0.6151], ["O", 0.0793, 0.0526, 0.5802], ["O", 0.2982, 0.0002, 0.9566], ["O", 0.509, 0.5928, 0.8823], ["O", 0.8102, 0.0533, 0.6685], ["Hf", 0.6679, 0.9643, 0.7739], ["Hf", 0.8373, 0.6758, 0.6035], ["O", 0.2922, 0.3116, 0.472], ["O", 0.9966, 0.2001, 0.6442], ["O", 0.6203, 0.1271, 0.441], ["O", 0.7357, 0.6839, 0.5546], ["O", 0.7262, 0.0365, 0.8361], ["La", 0.7103, 0.4799, 0.8916], ["O", 0.4685, 0.4966, 0.4925], ["O", 0.775, 0.3143, 0.7568], ["O", 0.2563, 0.865, 0.681], ["O", 0.4879, 0.7741, 0.6789], ["O", 0.3045, 0.3132, 0.7208], ["Hf", 0.3107, 0.5445, 0.8889], ["O", 0.9992, 0.3669, 0.7217], ["O", 0.6057, 0.5004, 0.7092], ["O", 0.3232, 0.6635, 0.834], ["O", 0.6263, 0.1233, 0.989], ["O", 0.2587, 0.1583, 0.6432], ["Hf", 0.8871, 0.3298, 0.6102], ["Hf", 0.1688, 0.0407, 0.6815], ["O", 0.4895, 0.8797, 0.7898], ["O", 0.8664, 0.8836, 0.5779], ["La", 0.9074, 0.8462, 0.713], ["O", 0.5597, 0.0989, 0.5944], ["O", 0.1315, 0.5154, 0.8822], ["Hf", 0.3894, 0.8781, 0.7302], ["O", 0.6931, 0.8188, 0.7333], ["O", 0.1331, 0.6066, 0.66], ["O", 0.1111, 0.6179, 0.4472], ["Hf", 0.1291, 0.5328, 0.5931], ["O", 0.14, 0.132, 0.9887], ["O", 0.3163, 0.0523, 0.7223], ["La", 0.1131, 0.8642, 0.5427], ["Hf", 0.8818, 0.2043, 0.7084], ["O", 0.784, 0.3152, 0.6669], ["Hf", 0.299, 0.6883, 0.663], ["O", 0.4564, 0.8661, 0.8705], ["O", 0.5165, 0.5878, 0.7832], ["O", 0.6266, 0.624, 0.9843], ["O", 0.0318, 0.9335, 0.6577], ["O", 0.8795, 0.6008, 0.8778], ["O", 0.482, 0.3538, 0.7694], ["Hf", 0.8537, 0.7117, 0.8239], ["O", 0.2939, 0.4689, 0.9511], ["O", 0.2299, 0.7135, 0.9139], ["O", 0.0342, 0.3599, 0.5704], ["Hf", 0.6226, 0.4001, 0.6438], ["La", 0.613, 0.9776, 0.6477], ["Hf", 0.9805, 0.2335, 0.8877], ["Hf", 0.3368, 0.8567, 0.9187], ["O", 0.8398, 0.1648, 0.5804], ["O", 0.2825, 0.6792, 0.6001], ["O", 0.7144, 0.3621, 0.5871], ["O", 0.5552, 0.8633, 0.5576], ["O", 0.1466, 0.2193, 0.8646], ["O", 0.2607, 0.7586, 0.489], ["O", 0.4552, 0.9846, 0.4811], ["Hf", 0.6561, 0.4526, 0.771], ["O", 0.6853, 0.0391, 0.523], ["O", 0.192, 0.382, 0.628], ["O", 0.7597, 0.7961, 0.6484], ["O", 0.6195, 0.637, 0.4523], ["O", 0.5725, 0.137, 0.7879], ["O", 0.5396, 0.0068, 0.72], ["Hf", 0.4549, 0.0362, 0.5442], ["O", 0.2241, 0.4973, 0.7751], ["O", 0.775, 0.8123, 0.4746], ["O", 0.8357, 0.316, 0.864], ["O", 0.053, 0.1122, 0.726], ["Hf", 0.7767, 0.2088, 0.8112], ["O", 0.3279, 0.6893, 0.7356], ["Hf", 0.9947, 0.5378, 0.6977], ["O", 0.5178, 0.2582, 0.6816], ["Hf", 0.1504, 0.2194, 0.5907], ["O", 0.9225, 0.8356, 0.8742], ["O", 0.4663, 0.3847, 0.6096], ["O", 0.4553, 0.7857, 0.9601], ["Hf", 0.3666, 0.9892, 0.8293], ["O", 0.2303, 0.9524, 0.869], ["O", 0.9611, 0.1797, 0.8111], ["Hf", 0.7809, 0.938, 0.888], ["Hf", 0.3469, 0.3307, 0.6552], ["O", 0.2598, 0.4881, 0.5492], ["O", 0.7451, 0.9515, 0.9497], ["O", 0.7775, 0.451, 0.9585], ["Hf", 0.4671, 0.2633, 0.8312], ["O", 0.472, 0.2779, 0.9547], ["O", 0.763, 0.2746, 0.4879], ["O", 0.0045, 0.279, 0.9493], ["O", 0.0536, 0.6724, 0.7401], ["Hf", 0.0431, 0.672, 0.8955], ["Hf", 0.5106, 0.7091, 0.834], ["Hf", 0.4517, 0.1792, 0.7362], ["O", 0.0149, 0.6735, 0.5751], ["O", 0.0061, 0.9486, 0.487], ["Hf", 0.6568, 0.6775, 0.6888], ["O", 0.0573, 0.718, 0.8291], ["Hf", 0.6872, 0.2106, 0.5427], ["Hf", 0.3731, 0.3558, 0.5259], ["O", 0.1285, 0.6085, 0.9912], ["O", 0.6922, 0.7867, 0.8469], ["O", 0.8795, 0.8668, 0.7877], ["O", 0.3194, 0.919, 0.5571]]}, "structure_after_r2scan": {"lattice_angstrom": [[10.88, 0.0, 0.0], [0.0, 10.88, 0.0], [0.0, 0.0, 31.102]], "sites_fractional": [["Si", 0.0322, 0.0232, 0.4421], ["Si", 0.232, 0.2354, 0.4343], ["Si", 0.022, 0.5311, 0.4198], ["Si", 0.2223, 0.7263, 0.4393], ["Si", 0.5139, 0.0279, 0.4349], ["Si", 0.7293, 0.232, 0.4371], ["Si", 0.5215, 0.5298, 0.4434], ["Si", 0.718, 0.7453, 0.4343], ["Si", 0.1233, 0.3689, 0.3895], ["Si", 0.3721, 0.1292, 0.3915], ["Si", 0.1278, 0.8788, 0.396], ["Si", 0.3739, 0.6246, 0.3976], ["Si", 0.6224, 0.3816, 0.3977], ["Si", 0.8786, 0.1219, 0.3982], ["Si", 0.6139, 0.8809, 0.391], ["Si", 0.8596, 0.6351, 0.3917], ["Si", 0.9927, 0.2445, 0.3493], ["Si", 0.251, 0.9983, 0.3494], ["Si", 0.0027, 0.7552, 0.3505], ["Si", 0.2539, 0.5025, 0.35], ["Si", 0.501, 0.2558, 0.3505], ["Si", 0.7527, 0.0009, 0.3508], ["Si", 0.494, 0.748, 0.3498], ["Si", 0.7461, 0.4971, 0.3498], ["Si", 0.125, 0.125, 0.3061], ["Si", 0.375, 0.375, 0.3061], ["Si", 0.125, 0.625, 0.3061], ["Si", 0.375, 0.875, 0.3061], ["Si", 0.625, 0.125, 0.3061], ["Si", 0.875, 0.375, 0.3061], ["Si", 0.625, 0.625, 0.3061], ["Si", 0.875, 0.875, 0.3061], ["Si", 0.0, 0.0, 0.2624], ["Si", 0.25, 0.25, 0.2624], ["Si", 0.0, 0.5, 0.2624], ["Si", 0.25, 0.75, 0.2624], ["Si", 0.5, 0.0, 0.2624], ["Si", 0.75, 0.25, 0.2624], ["Si", 0.5, 0.5, 0.2624], ["Si", 0.75, 0.75, 0.2624], ["Si", 0.125, 0.375, 0.2186], ["Si", 0.375, 0.125, 0.2186], ["Si", 0.125, 0.875, 0.2186], ["Si", 0.375, 0.625, 0.2186], ["Si", 0.625, 0.375, 0.2186], ["Si", 0.875, 0.125, 0.2186], ["Si", 0.625, 0.875, 0.2186], ["Si", 0.875, 0.625, 0.2186], ["Si", 0.0, 0.25, 0.1749], ["Si", 0.25, 0.0, 0.1749], ["Si", 0.0, 0.75, 0.1749], ["Si", 0.25, 0.5, 0.1749], ["Si", 0.5, 0.25, 0.1749], ["Si", 0.75, 0.0, 0.1749], ["Si", 0.5, 0.75, 0.1749], ["Si", 0.75, 0.5, 0.1749], ["Si", 0.125, 0.125, 0.1312], ["Si", 0.375, 0.375, 0.1312], ["Si", 0.125, 0.625, 0.1312], ["Si", 0.375, 0.875, 0.1312], ["Si", 0.625, 0.125, 0.1312], ["Si", 0.875, 0.375, 0.1312], ["Si", 0.625, 0.625, 0.1312], ["Si", 0.875, 0.875, 0.1312], ["Si", 0.9998, 0.9981, 0.0854], ["Si", 0.2517, 0.251, 0.0884], ["Si", 0.0011, 0.498, 0.0871], ["Si", 0.2534, 0.7489, 0.0867], ["Si", 0.5022, 0.9961, 0.0882], ["Si", 0.7551, 0.2473, 0.0861], ["Si", 0.5, 0.4964, 0.0884], ["Si", 0.7529, 0.7503, 0.0876], ["Si", 0.1303, 0.3745, 0.0432], ["Si", 0.3829, 0.1296, 0.0468], ["Si", 0.1271, 0.8708, 0.0416], ["Si", 0.3792, 0.6197, 0.0438], ["Si", 0.626, 0.3747, 0.0452], ["Si", 0.8765, 0.1215, 0.0384], ["Si", 0.6259, 0.8714, 0.0437], ["Si", 0.8757, 0.6239, 0.044], ["Si", 0.0286, 0.2331, 0.9991], ["Si", 0.2391, 0.0257, 0.006], ["Si", 0.0244, 0.7179, 0.0002], ["Si", 0.2402, 0.5142, 0.9988], ["Si", 0.5247, 0.2327, 0.0008], ["Si", 0.7216, 0.0145, 0.9982], ["Si", 0.5238, 0.7237, 0.0015], ["Si", 0.7294, 0.518, 0.0025], ["O", 0.337, 0.1704, 0.7967], ["O", 0.9343, 0.5212, 0.6321], ["O", 0.3715, 0.5246, 0.6795], ["La", 0.4053, 0.7023, 0.5387], ["O", 0.8423, 0.6429, 0.7033], ["La", 0.2908, 0.2306, 0.9245], ["O", 0.6783, 0.587, 0.6343], ["O", 0.4358, 0.1312, 0.8719], ["O", 0.7944, 0.0912, 0.7524], ["O", 0.9792, 0.7512, 0.9524], ["Hf", 0.3806, 0.5075, 0.7443], ["O", 0.7689, 0.5806, 0.7973], ["O", 0.6348, 0.3586, 0.8313], ["O", 0.3631, 0.3822, 0.8674], ["O", 0.9205, 0.0718, 0.8919], ["O", 0.2834, 0.2215, 0.5543], ["O", 0.132, 0.1353, 0.4523], ["La", 0.0434, 0.982, 0.8309], ["O", 0.5148, 0.235, 0.529], ["Hf", 0.7322, 0.8668, 0.5334], ["La", 0.1406, 0.2929, 0.7776], ["O", 0.2453, 0.8905, 0.7844], ["Hf", 0.1917, 0.6978, 0.7864], ["Hf", 0.9212, 0.0412, 0.6149], ["O", 0.0789, 0.0641, 0.581], ["O", 0.3024, 0.0026, 0.9584], ["O", 0.5099, 0.5993, 0.8827], ["O", 0.8136, 0.0651, 0.6694], ["Hf", 0.6697, 0.9729, 0.776], ["Hf", 0.8435, 0.6872, 0.6051], ["O", 0.2979, 0.3145, 0.4713], ["O", 0.9928, 0.2152, 0.6439], ["O", 0.6237, 0.1272, 0.4441], ["O", 0.7494, 0.6897, 0.5546], ["O", 0.7287, 0.0464, 0.8376], ["La", 0.7098, 0.4878, 0.8945], ["O", 0.4717, 0.5006, 0.4921], ["O", 0.7754, 0.3232, 0.7578], ["O", 0.2564, 0.8738, 0.6826], ["O", 0.4892, 0.7833, 0.6811], ["O", 0.3041, 0.323, 0.7219], ["Hf", 0.309, 0.5501, 0.8898], ["O", 0.9997, 0.3778, 0.7229], ["O", 0.61, 0.51, 0.71], ["O", 0.3238, 0.6717, 0.8349], ["O", 0.6246, 0.1255, 0.9887], ["O", 0.2537, 0.171, 0.6441], ["Hf", 0.8845, 0.343, 0.611], ["Hf", 0.1708, 0.0493, 0.682], ["O", 0.4888, 0.8887, 0.7914], ["O", 0.867, 0.8941, 0.5788], ["La", 0.9085, 0.8608, 0.7139], ["O", 0.5236, 0.0818, 0.6024], ["O", 0.1304, 0.521, 0.8819], ["Hf", 0.388, 0.8879, 0.732], ["O", 0.6947, 0.8312, 0.7338], ["O", 0.1354, 0.6179, 0.662], ["O", 0.1117, 0.6201, 0.4464], ["Hf", 0.1346, 0.545, 0.5937], ["O", 0.1415, 0.133, 0.9895], ["O", 0.3166, 0.0627, 0.723], ["La", 0.1157, 0.8764, 0.5428], ["Hf", 0.8808, 0.2146, 0.7092], ["O", 0.7821, 0.327, 0.6675], ["Hf", 0.3016, 0.6978, 0.6642], ["O", 0.4564, 0.8724, 0.8722], ["O", 0.5169, 0.5973, 0.7838], ["O", 0.628, 0.6229, 0.9848], ["O", 0.0325, 0.9454, 0.6575], ["O", 0.8778, 0.6076, 0.8772], ["O", 0.4809, 0.3637, 0.7707], ["Hf", 0.8555, 0.7203, 0.8239], ["O", 0.2923, 0.4729, 0.9514], ["O", 0.2277, 0.7191, 0.9147], ["O", 0.0321, 0.3751, 0.5711], ["Hf", 0.6211, 0.4113, 0.6447], ["La", 0.6129, 0.9829, 0.6525], ["Hf", 0.9805, 0.2408, 0.8882], ["Hf", 0.3369, 0.8601, 0.9204], ["O", 0.8402, 0.1771, 0.5797], ["O", 0.2857, 0.6842, 0.6015], ["O", 0.711, 0.3696, 0.5869], ["O", 0.5563, 0.8528, 0.553], ["O", 0.147, 0.2211, 0.8653], ["O", 0.2556, 0.762, 0.4885], ["O", 0.4571, 0.9849, 0.48], ["Hf", 0.6562, 0.4613, 0.772], ["O", 0.6767, 0.0453, 0.5317], ["O", 0.1922, 0.3958, 0.6291], ["O", 0.7616, 0.8064, 0.6493], ["O", 0.6213, 0.6415, 0.4528], ["O", 0.5765, 0.1492, 0.7893], ["O", 0.5387, 0.0167, 0.7232], ["Hf", 0.4658, 0.026, 0.5447], ["O", 0.223, 0.5063, 0.7766], ["O", 0.7728, 0.822, 0.474], ["O", 0.8321, 0.3217, 0.8663], ["O", 0.0528, 0.1219, 0.7258], ["Hf", 0.7753, 0.2186, 0.8125], ["O", 0.3268, 0.6985, 0.7372], ["Hf", 0.9965, 0.5489, 0.6988], ["O", 0.518, 0.2709, 0.6833], ["Hf", 0.1449, 0.2335, 0.592], ["O", 0.922, 0.843, 0.8756], ["O", 0.4648, 0.3944, 0.6108], ["O", 0.4558, 0.7828, 0.9601], ["Hf", 0.3675, 0.9968, 0.8317], ["O", 0.2319, 0.9611, 0.8714], ["O", 0.9605, 0.1905, 0.8127], ["Hf", 0.7816, 0.9457, 0.8893], ["Hf", 0.3457, 0.3399, 0.6563], ["O", 0.2651, 0.5007, 0.5487], ["O", 0.7461, 0.9539, 0.9509], ["O", 0.7808, 0.4513, 0.96], ["Hf", 0.4671, 0.2724, 0.8324], ["O", 0.4704, 0.2832, 0.9563], ["O", 0.7686, 0.2794, 0.4851], ["O", 0.0112, 0.2816, 0.9496], ["O", 0.0527, 0.6827, 0.742], ["Hf", 0.0416, 0.6771, 0.8966], ["Hf", 0.5105, 0.7169, 0.835], ["Hf", 0.4527, 0.1894, 0.7376], ["O", 0.0207, 0.6863, 0.577], ["O", 0.0041, 0.9571, 0.4871], ["Hf", 0.6603, 0.6866, 0.6899], ["O", 0.0581, 0.7271, 0.8308], ["Hf", 0.694, 0.225, 0.5397], ["Hf", 0.3733, 0.3599, 0.5261], ["O", 0.1272, 0.6104, 0.9906], ["O", 0.6927, 0.7966, 0.8457], ["O", 0.8833, 0.8773, 0.7887], ["O", 0.3213, 0.9192, 0.5555]]}, "definitions": "The barrier for holes is the channel's valence edge less the insulator's, and that for electrons is the insulator's conduction edge less the channel's. By our own rule, the glass's valence edge passes over one filled level for every 20 anions, which in oxides usually puts it 0.2 to 0.7 eV under the highest, and with nitrogen can put it further. Its conduction edge passes over up to as many empty levels that are spread over fewer than ten atoms.", "run_times": ["r²SCAN and HSE06 on the channel's crystal in our DFT code (8 atoms): 26 s on 16 vCPUs (Intel Xeon).", "melt, quench and vibrations of the glass with PET-MAD, 6 runs (87 atoms): 775 to 842 s each on 4 vCPUs (Intel Xeon).", "r²SCAN relaxation of the glass in our DFT code, 6 runs (87 atoms): 113 to 552 s each on 16 vCPUs (AMD EPYC, Intel Xeon).", "levels of the glass in our DFT code, once with HSE06 and twice with dielectric-dependent PBE0, 6 runs (87 atoms): 281 to 565 s each on 16 vCPUs (AMD EPYC).", "melt and quench of the insulator on the channel with PET-MAD, 10 runs (220 atoms): 549 to 1,159 s each on 16 vCPUs (AMD EPYC).", "r²SCAN relaxation of the stack in our DFT code, 10 runs (220 atoms): 213 to 543 s each on 16 vCPUs (AMD EPYC, Intel Xeon)."]}